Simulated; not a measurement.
{"formula": "CaBiRhO6", "space_group": "P-31c", "property": "orbital make-up of the electronic states", "method": {"name": "r²SCAN, with Löwdin's projections of the states", "program": "our DFT code", "known_error": "In our tests on 61 crystals, our DFT code and VASP agreed within 0.05 eV on a centre and 1 point on a share nine times in ten, but another choice of orbitals often changes a share by 10 to 60% of itself, and typically moves a centre by 0.1 eV, or by 0.3 for an early metal's d and 0.7 for a metal's p."}, "notes": ["Our DFT code projects the states on free atoms' orbitals, made orthogonal by Löwdin's method, and our own script averages over energy, so counts and shares are approximate.", "A shell's centre is the mean energy of the middle 80% of its filled states, over all its element's atoms, and its marks are the means around their 10% and 90% points. Its count includes its share of the bonds, so a formally empty shell has one too.", "What a shell has below the lowest energy that is counted, as in the 2s bands of N, O and F, is left out, so its count can be short.", "Energies are from the Fermi level, and states are counted down to −12 eV, or −17 for Bi 6s. A shell may have gaps between its marks, so its centre is a mean and needn't be a level. Weight in a distant band can pull a mark far out, and the centre too.", "Densities of states are of both spins, and are converged to about 5%, except beside narrow peaks and in dips. Those at the Fermi level are averaged over about 0.1 eV, so beside a steep edge they take in its tail.", "The rest of the states lies in shells that aren't named, such as most elements' outer s, or in no orbital, as between the atoms. Most metals' empty p shells aren't projected on, so their neighbours' counts and shares take in part of that weight.", "The empty d shell of Ca is projected on for the shares, and not for the counts.", "The d shell of Ca is wide enough to take in part of the neighbours' states, so its weight at the Fermi level can be too high.", "These states are calculated without spin–orbit coupling, which would split Bi 6p.", "The remaining notes are on the crystal's structure and ground state.", "Without a U, r²SCAN can turn an insulating oxide or halide with moments into a metal.", "The magnetic orders were compared without spin–orbit coupling, which is strong on Rh, and can change which is lowest.", "r²SCAN can give a metal moments that are too large, or that the real one lacks, and can choose the wrong order."], "caution": "The crystal's structure or ground state is in some doubt; see the notes after the results.", "structure": {"cell": {"a": 5.371, "c": 9.822}, "sites": [["Ca", "2b", 0, 0, 0], ["Bi", "2c", "1/3", "2/3", 0.25], ["Rh", "2d", "2/3", "1/3", 0.25], ["O", "12i", 0.0262, 0.3743, 0.6391]], "relaxed_in": "r²SCAN", "starting_structure": "a calculated one from the Alexandria database"}, "values": {"filled_shells": {"Bi 6s": {"electrons_per_atom": 1.1, "centre_eV": -9.13, "lower_mark_eV": -9.6, "upper_mark_eV": -4.3}, "Bi 6p": {"electrons_per_atom": 1.1, "centre_eV": -4.58, "lower_mark_eV": -6.2, "upper_mark_eV": -2.1}, "Rh 4d": {"electrons_per_atom": 6.6, "centre_eV": -4.3, "lower_mark_eV": -6.2, "upper_mark_eV": -0.7}, "O 2p": {"electrons_per_atom": 4.9, "centre_eV": -2.9, "lower_mark_eV": -5.8, "upper_mark_eV": -1.0}}, "states_at_the_fermi_level_per_eV_per_atom": 0.23, "mean_states_per_eV_per_atom_in_ranges_from_the_fermi_level": {"−1.5 to 0 eV": 0.53, "−0.3 to 0 eV": 0.23, "0 to 0.3 eV": 0.4, "0 to 1.5 eV": 0.15}, "shares_at_the_fermi_level_percent": {"O 2p": 50, "Rh 4d": 43, "Bi 6s": 2, "Bi 6p": 1, "Ca 3d": 1, "the rest": 2}, "states_at_the_fermi_level_per_eV_per_atom_of_its_element": {"Ca 3d": 0.029, "Bi 6s": 0.032, "Bi 6p": 0.03, "Rh 4d": 0.89, "O 2p": 0.17}}, "ground_state": {"method": "r²SCAN", "program": "our DFT code", "energy_above_hull_meV_per_atom": 73, "magnetic_order": "antiferromagnetic", "kind_of_order_is_decided_in_this_method": false}, "notes_on_the_results": {"notes": ["Within 1.5 eV of the Fermi level the density of states, per eV and atom and averaged over about 0.1 eV, is highest (1.20) at −1.10 eV. It stays above half of that from −1.33 to −0.98 eV. Within 1.5 eV of the Fermi level it is lowest (0.000) at +1.15 eV.", "The remaining notes are on the crystal's structure and ground state.", "The magnetic order is undecided, since the lowest states are too close to rank with confidence.", "The Rh ions lie on a symmetry axis and, by a rough count from the net moment, may have their d level partly filled. Uniform strains that split it led to no clearly lower state, but no run started from a Jahn–Teller distortion that alternates from ion to ion. So r²SCAN could have missed a gap that needs such a distortion, or an order of the orbitals or charges."]}, "run_times": {"this_property": ["Our DFT code, r²SCAN single point with density of states, 2 runs (18 atoms, 256 k-points, 1,372-point k-mesh for the density of states, spin-polarised): 96 s each on 16 vCPUs (AMD EPYC).", "Of these, the runs added for the analysis of the shells (methods run: r²SCAN) used 26 vCPU-minutes.", "Of these, the runs added for the analysis of the Fermi level (methods run: r²SCAN) used 26 vCPU-minutes.", "A calculation may also rest on runs that weren't added for it."]}}